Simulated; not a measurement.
{"formula": "CrNiRh2", "space_group": "P4/mmm", "property": "orbital make-up of the electronic states", "method": {"name": "r²SCAN, with Löwdin's projections of the states", "program": "our DFT code", "known_error": "In our tests on 61 crystals, our DFT code and VASP agreed within 0.05 eV on a centre and 1 point on a share nine times in ten, but another choice of orbitals often changes a share by 10 to 60% of itself, and typically moves a centre by 0.1 eV, or by 0.3 for an early metal's d and 0.7 for a metal's p."}, "notes": ["Our DFT code projects the states on free atoms' orbitals, made orthogonal by Löwdin's method, and our own script averages over energy, so counts and shares are approximate.", "A shell's centre is the mean energy of the middle 80% of its filled states, over all its element's atoms, and its marks are the means around their 10% and 90% points. Its count includes its share of the bonds, so a formally empty shell has one too.", "Energies are from the Fermi level, and states are counted down to −12 eV, or −17 for Cr 3d. A shell may have gaps between its marks, so its centre is a mean and needn't be a level. Weight in a distant band can pull a mark far out, and the centre too.", "Densities of states are of both spins, and are converged to about 5%, except beside narrow peaks and in dips. Those at the Fermi level are averaged over about 0.1 eV, so beside a steep edge they take in its tail.", "The rest of the states lies in shells that aren't named, such as most elements' outer s, or in no orbital, as between the atoms. Most metals' empty p shells aren't projected on, so their neighbours' counts and shares take in part of that weight.", "The remaining notes are on the crystal's structure and ground state.", "r²SCAN puts the magnetic metals Cr, Fe and Co too low in energy beside many of their compounds, so one that has been made can seem unstable, most of all where that element is among its competing phases.", "r²SCAN can give a metal moments that are too large, or that the real one lacks, and can choose the wrong order."], "structure": {"cell": {"a": 3.768, "c": 3.622}, "sites": [["Cr", "1a", 0, 0, 0], ["Ni", "1c", 0.5, 0.5, 0], ["Rh", "2e", 0, 0.5, 0.5]], "relaxed_in": "r²SCAN", "starting_structure": "a calculated one, made by putting other elements into a structure from the Materials Project or the Crystallography Open Database and relaxing it with the learned potential PET-OMat"}, "values": {"filled_shells": {"Cr 3d": {"electrons_per_atom": 4.9, "centre_eV": -2.43, "lower_mark_eV": -4.8, "upper_mark_eV": -0.5}, "Ni 3d": {"electrons_per_atom": 8.7, "centre_eV": -2.29, "lower_mark_eV": -4.3, "upper_mark_eV": -0.8}, "Rh 4d": {"electrons_per_atom": 8.3, "centre_eV": -3.05, "lower_mark_eV": -5.1, "upper_mark_eV": -0.7}}, "states_at_the_fermi_level_per_eV_per_atom": 0.96, "mean_states_per_eV_per_atom_in_ranges_from_the_fermi_level": {"−1.5 to 0 eV": 1.32, "−0.3 to 0 eV": 1.05, "0 to 0.3 eV": 1.0, "0 to 1.5 eV": 0.77}, "shares_at_the_fermi_level_percent": {"Rh 4d": 43, "Cr 3d": 28, "Ni 3d": 20, "the rest": 9}, "states_at_the_fermi_level_per_eV_per_atom_of_its_element": {"Cr 3d": 1.09, "Ni 3d": 0.76, "Rh 4d": 0.83}}, "ground_state": {"method": "r²SCAN", "program": "our DFT code", "energy_above_hull_meV_per_atom": 28, "magnetic_order": "ferrimagnetic"}, "notes_on_the_results": {"notes": ["Within 1.5 eV of the Fermi level the density of states, per eV and atom and averaged over about 0.1 eV, is highest (1.78) at the lower end of that range. Within 1.5 eV of the Fermi level it is lowest (0.46) at +1.25 eV."]}, "run_times": {"this_property": ["Our DFT code, r²SCAN single point with density of states (4 atoms, 10×10×10 k-mesh, 5,202-point k-mesh for the density of states, spin-polarised): 56 s on 4 vCPUs (AMD EPYC)."]}}